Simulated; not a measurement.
{"formula": "ScZnIn", "space_group": "Imm2", "property": "relaxed structure and formation energy", "method": {"name": "r²SCAN", "program": "dft", "known_error": "On alloys and other crystals with few anions or none in our tests, it missed measured formation enthalpies by 0.05 eV per atom and volumes by 1.5% on average. Its competing phases and elements may have used any of our builds. Put on one zero, their energies agreed within 0.13 meV per atom in nine of ten, but about one magnetic run in fifty ended in another state."}, "notes": ["A learned potential took the relaxation's first steps, and DFT finished it. No distortion of lower symmetry was looked for, except any that an order of spins or orbitals brings, so the crystal may be unstable against one.", "The hull is built from a list of measured and predicted phases of these elements, in the same method. Most of those were relaxed by a learned potential and then loosely by DFT, which in a few left the potential's cell as it was.", "In our tests the cohesive energies of 22 transition metals missed by 0.4 eV per atom on average, and a compound carries its elements' errors in proportion.", "The states at the Fermi level are averaged over about 0.1 eV.", "A label such as Sc1 counts that element's sites, in the structure's order.", "The formation energy is relative to hcp Sc (ferromagnetic in r²SCAN, unlike the real metal; the moments lower that metal by about 40 meV per Sc atom), hcp Zn and tetragonal In."], "caution": "Some of these results are doubtful; see the notes after them.", "values": {"formation_energy_eV_per_atom": -0.437, "energy_above_hull_meV_per_atom": 42, "cohesive_energy_eV_per_atom": 3.07, "band_gap_eV": 0.0, "states_at_fermi_level_per_eV_per_atom": 0.49, "unenhanced_sommerfeld_coefficient_mJ_per_K2_per_mol_of_atoms": 1.16, "density_g_per_cm3": 6.22, "volume_Å3_per_atom": 20.04, "magnetic_order": "ferromagnetic", "kind_of_order_is_decided_in_this_method": false, "net_moment_μB_per_formula_unit": 0.13, "dimensions_of_bonding": 3, "is_polar": true, "nearest_neighbours_Å": {"Zn–In": 2.64, "Sc–Zn": 2.93}, "neighbours": {"Sc1": "6 Zn (2 at 2.93 and 4 at 3.30 Å), 6 In (2 at 3.09 and 4 at 3.16 Å) and 2 Sc at 3.36 Å", "Sc2": "6 Zn (4 at 2.95 and 2 at 3.31 Å), 6 In (4 at 3.07 and 2 at 3.15 Å) and 2 Sc at 3.36 Å", "Zn": "3 In (2 at 2.64 and 1 at 2.66 Å), 1 Zn at 2.76 Å and 6 Sc at 2.93 to 3.31 Å", "In": "3 Zn (2 at 2.64 and 1 at 2.66 Å), 6 Sc at 3.07 to 3.16 Å and 1 In at 3.15 Å"}, "lowest_mixture_of_other_formulas": [{"formula": "ScZn3", "space_group": "Pnma", "share_of_atoms": 0.444, "formation_energy_eV_per_atom": -0.359, "structure_is_by_analogy": true}, {"formula": "ScIn2", "space_group": "Cmmm", "share_of_atoms": 0.333, "formation_energy_eV_per_atom": -0.467, "structure_is_from": "the Materials Project"}, {"formula": "ScIn", "space_group": "P4/mmm", "share_of_atoms": 0.222, "formation_energy_eV_per_atom": -0.556, "structure_is_from": "the Materials Project"}], "energy_above_that_mixture_meV_per_atom": 2}, "structure": {"cell": {"a": 4.531, "b": 6.728, "c": 7.889}, "sites": [["Sc", "2a", 0, 0, 0], ["Sc", "2b", 0, 0.5, 0.0076], ["Zn", "4d", 0, 0.2048, 0.6718], ["In", "4d", 0, 0.2343, 0.3361]], "relaxed_in": "r²SCAN", "before_relaxation": {"source": "a calculated one from the Open Quantum Materials Database", "space_group": "Imm2", "cell": {"a": 4.593, "b": 6.634, "c": 7.967}, "sites": [["Sc", "2a", 0, 0, 0], ["Sc", "2b", 0, 0.5, 0.0032], ["Zn", "4d", 0, 0.2226, 0.6689], ["In", "4d", 0, 0.2431, 0.335]]}}, "notes_on_the_results": {"notes": ["The crystal lies 42 meV per atom above another structure of this formula, one from OQMD in space group P6_3mc. That structure has a formation energy of −0.479 eV per atom and 20.1 Å³ per atom, and is listed with 6 atoms in its primitive cell. On its own mesh of k-points, that structure's gap is zero in r²SCAN.", "The magnetic order is undecided, since the lowest states are too close to rank with confidence. DFT often gives a metal weak moments that the real one lacks, so this one's may not be real."]}, "run_times": {"relaxation_and_ground_state": ["The learned potential PET-MAD, first guess at the structure, which DFT may not use (6 atoms): 8 s on 4 vCPUs (AMD EPYC).", "r²SCAN single point, 10 runs: from 14 s (6 atoms, 75 k-points, spin-polarised) to 94 s (6 atoms, 768 k-points, spin-polarised) on 4 vCPUs (Intel Xeon), summing to 6.1 min.", "r²SCAN single point, 2 runs (12 atoms, spin-polarised, light settings): 23 s (180 k-points) and 30 s (144 k-points) on 16 vCPUs (Intel Xeon).", "r²SCAN relaxation, 2 runs (6 atoms): 17 s (768 k-points, 4 steps) and 20 s (360 k-points, spin-polarised, 5 steps) on 16 vCPUs (Intel Xeon).", "r²SCAN single point with band energies (6 atoms, 768 k-points, bands at 348 k-points, spin-polarised): 64 s on 16 vCPUs (Intel Xeon).", "Together these used 66 vCPU-minutes."]}}